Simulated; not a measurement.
{"formula": "Ba5Mg18Si13", "space_group": "P-62m", "property": "surface energy and work function", "of": {"face": "(1 1 -2 0)", "terminations": ["Mg, with 2 Si at 0.72 Å and 2 Mg at 2.01 Å beneath it as cut", "Ba, with 2 Mg at 0.60 Å, 2 Si at 1.41 Å, 2 Si at 1.60 Å and 2 Mg at 2.49 Å beneath it as cut"]}, "method": {"name": "r²SCAN on a slab", "program": "dft", "known_error": "In our r²SCAN tests, work functions were 0.2 eV too low on average and up to 0.7 (37 faces of 16 crystals), and five elements' mean surface energies within 21% of measurement; compounds' are untested."}, "notes": ["The surface stress is rough: in our test on one face of a metal, it went from 0.8 to 1.9 N/m with the mesh and the thickness.", "The cut isn't flat, but goes round some atoms.", "The slab's two sides differ, so its energy and stress are their means, and any pair of numbers is in the order of the terminations.", "The slab is bare and stoichiometric. A learned potential (PET-OMat) chose its cut and starting positions, from which r²SCAN relaxed it, with its middle held. A reconstruction may have been missed, and no other thickness was tried."], "values": {"mean_surface_energy_J_per_m2": 0.84, "work_function_eV": [3.46, 2.43], "mean_tensile_surface_stress_averaged_over_directions_N_per_m": 0.5, "outer_atoms_move_out_from_slab_middle_A": [{"Mg": -0.21}, {"Ba": -0.04}]}, "structure": {"cell": {"a": 14.515, "c": 4.489}, "sites": [["Ba", "2c", "1/3", "2/3", 0], ["Ba", "3g", 0.1802, 0, 0.5], ["Mg", "3f", 0.559, 0, 0], ["Mg", "3g", 0.7221, 0, 0.5], ["Mg", "6j", 0.1774, 0.8047, 0], ["Mg", "6k", 0.1218, 0.4837, 0.5], ["Si", "1a", 0, 0, 0], ["Si", "3f", 0.3717, 0, 0], ["Si", "3f", 0.8338, 0, 0], ["Si", "6k", 0.167, 0.6925, 0.5]], "relaxed_in": "r²SCAN", "starting_structure": "a calculated one from the Materials Project", "slab": {"atoms": 72, "thickness_A": 14.5, "surface_cell": {"a": 4.49, "b": 25.14, "gamma": 90.0}}}, "ground_state": {"method": "r²SCAN", "program": "dft", "energy_above_hull_meV_per_atom": 3, "magnetic_order": "none"}, "notes_on_the_results": {"notes": ["The cut breaks 12.4 Mg–Mg (3.17 to 3.36 Å), 10.6 Ba–Mg (3.60 to 3.84 Å), 8.0 Mg–Si (2.67 to 2.81 Å) and 5.3 Ba–Si (3.45 to 3.57 Å) bonds per nm², besides 3.5 Mg–Si (3.16 Å) contacts, for the two new faces together.", "Another cut of this face gives 0.82 J/m², as the mean of its two sides."]}, "run_times": {"this_property": ["The learned potential PET-OMat, first guess at the structure, which DFT may not use (36 atoms): 16 s on 4 vCPUs (Intel Xeon).", "The learned potential PET-OMat, screening and relaxations of candidate slabs, 4 runs: from 79 s (at most 112 atoms, 1 face) to 5.0 min (at most 112 atoms, 7 faces) on 16 vCPUs, summing to 10 min.", "r²SCAN relaxation in a fixed cell, 5 runs (cell with vacuum): from 80 s (36 atoms, 27 k-points, 6 steps) to 5.2 min (108 atoms, 9 k-points, 7 steps) on 16 vCPUs (Intel Xeon), summing to 16 min.", "r²SCAN single point, 8 runs: from 60 s (36 atoms, 351 k-points) to 9.6 min (108 atoms, 26 k-points, cell with vacuum) on 16 vCPUs (Intel Xeon), summing to 28 min.", "Together these used 14 vCPU-hours.", "These runs were for 5 cuts of its faces together."]}}